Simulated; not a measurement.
{"fragment": "SiFN(CH3)2", "formula": "SiC2H6NF", "face": "C54-TiSi₂(131)", "about": "Part of a network of reactions for the thermal atomic layer deposition of TiSi2 on itself. The slab was cut from the crystal at rev-vdW-DF2's lattice (a = 4.805, b = 8.267, c = 8.541 Å), and is 7.5 Å thick, with its lowest 50% of atoms held and Si and Ti outermost. In rev-vdW-DF2 its surface energy is 10% above that of the lowest face that was tried, (111), at chemical potentials midway between those of the film's equilibria with its two neighbouring solids. In rev-vdW-DF2's tests of this slab with Cl, CO and an adatom, a finer k-mesh than the energies' moved an energy of adsorption by up to 0.01 eV (0.8%), a wider cell (where the site was the same) by 0.008 eV (0.5%), and more held layers by 0.01 eV (0.7%), where the percentages are of those energies' mean size. By rev-vdW-DF2's static energies this ending would take up more Si even at the film's Si-poor limit, so a lone fragment here binds to a face that would probably be partly covered. The film is taken to be this form of the crystal, though it may grow in another, or be amorphous.", "method": "Plane-wave PAW DFT. rev-vdW-DF2 made the structures and vibrations, from starts that learned potentials proposed, and r²SCAN+rVV10, optB88-vdW and RPBE are single points on those structures. optB88-vdW is close kin to rev-vdW-DF2, so their agreement shows little, and RPBE has no dispersion, so it binds large fragments too weakly. A star marks what is adsorbed. Each fragment is alone in its cell on a clean face, where a film that grows is crowded and rough. Energies are electronic, with no zero-point energy unless they say so. The slab is Ti24Si48, with its lowest 36 atoms held, in a cell of 1.11 nm² by 25 Å, with a dipole correction. Its k-mesh is 2×2 shifted for structures and 3×3 shifted for energies, which are extrapolated from a Gaussian smearing of 0.2 eV. Each energy had a search for lower electronic states. rev-vdW-DF2's also tested for a magnet, and the other methods have spin only where it found one. Free molecules and solids were relaxed in rev-vdW-DF2 too, in cells and meshes of their own, and each method has one cutoff for them and the slab. Atoms count as bonded within 1.22 times the sum of their covalent radii plus 0.1 Å, and hollows of different stacking aren't told apart. Wavenumbers are with the slab held still, so by the reduced mass the stretch of a bond to one of its atoms is too low, by up to about half where that atom is much the lighter.", "search": "The learned potential PET-MAD relaxed 112 starts, which were made by docking it at random sites. It then tried 96 changes to the lowest. Another learned potential relaxed 144 more starts. DFT relaxed 3 of the proposed structures.", "known_errors": ["Against 9 binding energies of H, O and small molecules on Ru, Rh and Ir, derived from measurements, the mean absolute error was 0.33 eV (29% of the mean size) in rev-vdW-DF2, 0.49 (43%) in r²SCAN+rVV10, 0.33 (29%) in optB88-vdW and 0.29 (25%) in RPBE. In rev-vdW-DF2, all of them were too strong. RPBE's error is mostly that of NH₃ and two alkanes, which it binds too weakly or not at all. In rev-vdW-DF2, 7 differences between them of over 0.2 eV (0.61 on average) were 25% off, and 100% had the right sign. So rev-vdW-DF2 missed our pass mark (0.2 eV and 25%, with differences under 50% off and 85% right in sign). Trends between faces are barely tested. No measured case had a halogen, a precursor or a large ligand, or was on Mo or a compound.", "A random 75 early fragments were searched again, about three times as hard and from another seed. In rev-vdW-DF2 that found a state over 0.1 eV lower (3% of a mean formation energy) in 6 of them, by at most 0.8 eV. The larger ones among them had had about 50 to 65 starts on PET-MAD, where later ones have 112."], "first_starts_that_became_something_else_on_PET-MAD": {"SiN(CH3)2* + F*": 11}, "formation_energy_eV": {"reaction": "2 CH4(g) + NH3(g) + SiH4(g) + HF(g) → SiFN(CH3)2* + 5 H2(g)", "rev-vdW-DF2": -1.63, "r²SCAN+rVV10": -1.6, "optB88-vdW": -1.66, "RPBE": 0.0, "range": "1.66 eV, 136% of their mean size (0.06 eV without RPBE)", "signs": "too near zero to tell"}, "in_rev-vdW-DF2": {"bonded": "N to 1 Ti; Si to 3 Si and 2 Ti; F to 1 Ti", "bonds_to_the_slab_Å": {"N5–Ti(s)": [2.29], "Si10–Si(s)": [2.36, 2.36, 2.6], "Si10–Ti(s)": [2.72, 2.79], "F11–Ti(s)": [2.31]}, "own_bonds_Å": {"C1–N5": 1.48, "N5–C6": 1.48, "N5–Si10": 1.83, "Si10–F11": 1.74}, "bader_charge_e": -0.45, "bader_charges_e": {"C1": 0.29, "N5": -1.4, "C6": 0.29, "Si10": 1.15, "F11": -0.87}, "work_function_eV": {"clean": 4.38, "with_it": 3.95}, "d_band_centre_of_the_bonded_atoms_when_clean_eV": 0.95, "largest_move_of_a_slab_atom_Å": 0.18, "wavenumbers_cm-1": "91 98 120 139 172 213 218 237 248 274 357 386 422 563 568 900 1014 1081 1099 1136 1212 1389 1414 1422 1434 1438 1454 2900 2905 2963 2972 3005 3012", "poses_and_their_eV_above_it_on_the_structures_mesh": [["N to 1 Ti; Si to 3 Si and 2 Ti; F to 1 Ti", 0.0], ["N to 1 Ti; Si to 3 Si and 2 Ti; F to 1 Ti", 0.02], ["N to 1 Ti; Si to 1 Si and 2 Ti", 0.37]], "structure_Å": "C1 0.00 0.00 2.96; H2 1.03 0.34 3.18; H3 -0.54 0.82 2.46; H4 -0.51 -0.23 3.91; N5 0.04 -1.20 2.09; C6 0.65 -2.32 2.84; H7 0.67 -3.23 2.23; H8 0.09 -2.53 3.77; H9 1.69 -2.07 3.10; Si10 -1.42 -1.60 1.06; F11 -2.16 -2.85 2.03; Ti(s) 0.96 -0.76 0.04; Si(s) -0.46 -2.79 -0.74; Si(s) -3.41 -1.53 -0.61; Si(s) -1.66 0.46 -0.07; Ti(s) -2.65 -3.88 0.02"}, "run_times": ["a search for a fragment's poses with the learned potential PET-MAD (83 atoms): 728 s on 16 vCPUs (AMD EPYC).", "relaxations with a learned potential, and not DFT (83 atoms): 37 s on one shared H100.", "rev-vdW-DF2 relaxation of a slab, 4 runs (72 to 83 atoms): 31 to 177 s each on 16 vCPUs (AMD EPYC, Intel Xeon).", "rev-vdW-DF2 single point on a slab, with a search for lower electronic states, 3 runs (72 to 83 atoms): 14 to 344 s each on 16 vCPUs (AMD EPYC, Intel Xeon).", "r²SCAN+rVV10 single point on a slab, with a search for lower electronic states, 2 runs (72 to 83 atoms): 92 to 104 s each on 16 vCPUs (AMD EPYC).", "optB88-vdW single point on a slab, with a search for lower electronic states, 2 runs (72 to 83 atoms): 31 to 78 s each on 16 vCPUs (AMD EPYC, Intel Xeon).", "RPBE single point on a slab, with a search for lower electronic states, 2 runs (72 to 83 atoms): 27 to 40 s each on 16 vCPUs (AMD EPYC, Intel Xeon).", "rev-vdW-DF2 force constants of an adsorbate by finite differences in the DFT code, 2 runs (83 atoms): 344 to 1,135 s each on 16 vCPUs (AMD EPYC, Intel Xeon)."]}